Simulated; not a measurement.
{"step": "SiCl4* → SiCl3* + Cl*", "covered_by": "Ni*, 9 in the cell, or 7.8 a nm²", "face": "NiSi(111)", "about": "Part of a network of reactions for the thermal atomic layer deposition of NiSi on itself. The slab was cut from the crystal at rev-vdW-DF2's lattice (a = 5.156, b = 3.364, c = 5.600 Å), and is 8.2 Å thick, with its lowest 57% of atoms held and Ni and Si outermost. In rev-vdW-DF2 it had the lowest surface energy, by only 1 to 3%, of 39 endings of 9 low-index faces that aren't polar, each in its smallest cell, at chemical potentials midway between those of the film's equilibria with its two neighbouring solids. In rev-vdW-DF2's tests of this slab with Cl, CO and an adatom, a finer k-mesh than the energies' moved an energy of adsorption by up to 0.01 eV (0.8%), a wider cell (where the site was the same) by 0.009 eV (0.7%), and more held layers by 0.03 eV (2.3%), where the percentages are of those energies' mean size.", "method": "Plane-wave PAW DFT in our DFT code. rev-vdW-DF2 made the structures and vibrations, from starts that learned potentials proposed, and r²SCAN+rVV10, optB88-vdW and RPBE are single points on those structures. optB88-vdW is close kin to rev-vdW-DF2, so their agreement shows little. RPBE has no dispersion, so it binds large fragments too weakly, to the slab and to each other. A star marks what is adsorbed. Energies are electronic, with no zero-point energy unless they say so. PET-MAD ran with D3 dispersion. The slab is Ni42Si48, with its lowest 51 atoms held, in a cell of 1.16 nm² by 27.5 Å, with a dipole correction. Its k-mesh is 2×2 shifted for structures and 3×3 shifted for energies, which are extrapolated from a Gaussian smearing of 0.2 eV. Each energy had a search for lower electronic states. rev-vdW-DF2's also tested for a magnet, and the other methods have spin only where it found one. But r²SCAN+rVV10, which favours magnets, was tried with spin on this layer in any case. In a bond or a structure the slab's atoms are marked (s) and the layer's (l), and z is from the slab's highest atom under the layer alone. Atoms count as bonded within 1.22 times the sum of their covalent radii plus 0.1 Å, and hollows of different stacking aren't told apart. Wavenumbers are with the slab held still, so by the reduced mass the stretch of a bond to one of its atoms is too low, by up to about half where that atom is much the lighter. The layer is held still too, so the stretch of a heavy atom's bond to one of its light atoms can be several times too low. The layer serves as the surface. Its atoms stay near their places in the lowest arrangement found in which all touch the slab, and none of the slab's moves by over about 1.8 Å. Each energy is taken against that layer alone. Whatever the equation names is added to the whole layer. Whether such a layer would form, or last at a process's temperature, isn't tested here. Each reactant and product is at its lowest found, in a cell of its own with the whole layer. But SiCl4* was sought by landing the free molecule, so a lower form may lie behind a barrier. A path may pass through such a form, and the values still count from the given one.", "the_layer_alone_in_rev-vdW-DF2": {"copies_by_their_bonds": {"Ni to 1 Ni and 3 Si": 6, "Ni to 2 Ni and 3 Si": 3}, "contacts_of_bonding_length_between_copies": {"Ni–Ni": 9}}, "search": "The learned potential PET-MAD began 18 scans and 40 guesses with the bonds half made, and refined the lowest. DFT tried 3 of its lowest paths, and a lower one may exist. Moves between sites are taken to be faster than the step.", "known_errors": ["Against 15 barriers of small molecules on Ru, Rh, Ir and NiAl, derived from measurements (three are those of functionals that match molecular beams, one of them RPBE), the mean absolute error was 0.41 eV (46% of the mean size) in rev-vdW-DF2, 0.50 (55%) in r²SCAN+rVV10, 0.35 (39%) in optB88-vdW and 0.16 (18%) in RPBE. On average rev-vdW-DF2 put the 7 from the gas 0.56 eV (77%) too low, the 5 splittings on the surface 0.29 eV (31%) too low and the 3 recombinations 0.28 eV (22%) too high. In rev-vdW-DF2, 29 differences between them of over 0.2 eV (0.87 on average) were 58% off, and 86% had the right sign. So rev-vdW-DF2 missed our pass mark (0.2 eV and 25%, with differences under 50% off and 85% right in sign). RPBE met it. Trends between faces are barely tested. No measured case had a halogen, a precursor or a large ligand, or was on Mo or a silicide.", "That check is of clean faces. Among spectators only two values were checked, water's binding among O on Ru and CO's barrier to burning among O on Rh (with 0.44 of a layer, against the measured 0.5), and the mean absolute error was 0.18 eV (20% of the mean size) in rev-vdW-DF2, 0.33 (37%) in r²SCAN+rVV10, 0.18 (21%) in optB88-vdW and 0.27 (30%) in RPBE. These are too few for a pass.", "A lower arrangement may exist. A fragment that is no step's reactant has seldom had such a start.", "Of 161 random states and tops on covered faces, a search twice as long from another seed found one lower by over 0.1 eV for 29 (18%), by 1.12 eV at most, and only a higher one for 25. It found one for 1 of the 2 that had none.", "In 14 random cases with no spin in the narrower cells, VASP's r²SCAN+rVV10 gave the saddles' heights over their two ends within 0.008 eV of this program's on average (1.0% of their mean size), and 0.04 eV at worst."], "outcome": "The top is a saddle that was converged on DFT's forces, with a negative curvature along its mode. DFT relaxations from its two sides gave the structures before and after it. Those could stop at 0.05 eV/Å, so either may be a shelf and no true minimum. It's the highest point of a path of several stages, not all of which DFT followed. ", "top_above_the_reactants_eV": {"covered": {"rev-vdW-DF2": 0.12, "r²SCAN+rVV10": 0.11, "optB88-vdW": 0.14, "RPBE": 0.19, "range": "0.08 eV, 57% of their mean size (0.03 eV without RPBE)"}, "clean": {"rev-vdW-DF2": 0.52, "r²SCAN+rVV10": 0.6, "optB88-vdW": 0.55, "RPBE": 0.81}}, "top_above_the_free_molecule_eV": {"covered": {"rev-vdW-DF2": -0.75, "r²SCAN+rVV10": -1.01, "optB88-vdW": -0.79, "RPBE": 0.32, "range": "1.33 eV, 185% of their mean size (0.26 eV without RPBE)", "signs": "differ, but only by RPBE's"}, "clean": {"rev-vdW-DF2": 0.11, "r²SCAN+rVV10": 0.17, "optB88-vdW": 0.03, "RPBE": 1.05}}, "rise_of_the_top_from_the_clean_face_eV": {"rev-vdW-DF2": -0.86, "r²SCAN+rVV10": -1.18, "optB88-vdW": -0.82, "RPBE": -0.72, "range": "0.46 eV, 51% of their mean size (0.36 eV without RPBE)", "signs": "agree"}, "rates": {"about": "By transition-state theory, at kT/h over the highest in free energy of the top and the two sides, with no tunnelling, diffusion or count of equivalent paths. Where two fragments meet, a constant is per site, and is to be multiplied by both coverages. The adsorbate's atoms vibrate harmonically on a rigid slab, with imaginary modes and those under 50 cm⁻¹ raised to that, which understates the entropy of what is loosely bound. They leave out the layer's own vibrations and the entropy of its arrangements. The products apart have no energy here, so no rise to them is counted.", "°C": [200, 300, 400], "forward": {"rev-vdW-DF2_zero_point_change_to_the_top_eV": -0.01, "rev-vdW-DF2_prefactor_over_the_top_at_300_°C_per_s": "2.4e+12", "log10_rate_constant_per_s": {"rev-vdW-DF2": [11.3, 11.5, 11.6], "r²SCAN+rVV10": [11.3, 11.5, 11.6], "optB88-vdW": [11.0, 11.2, 11.4], "RPBE": [10.5, 10.9, 11.1], "range": [0.8, 0.6, 0.5], "range_without_RPBE": [0.3, 0.3, 0.2]}}, "from_the_gas": {"about": "Of an ideal gas that is trapped at every collision, and then either leaves or takes this step, on 15 sites a nm².", "collisions_per_site_and_s_at_10_Pa": [6200.0, 5600.0, 5200.0], "log10_chance_per_collision": {"rev-vdW-DF2": [0.0, 0.0, 0.0], "r²SCAN+rVV10": [0.0, 0.0, 0.0], "optB88-vdW": [0.0, 0.0, 0.0], "RPBE": [-7.7, -6.9, -6.3], "range": [7.7, 6.9, 6.3], "range_without_RPBE": [0.0, 0.0, 0.0]}}}, "in_rev-vdW-DF2": {"apart": {"SiCl4*": "Cl to 1 Ni (×2)", "Cl*": "Cl to 2 Ni"}, "along_the_path": {"before": {"eV_against_the_top_on_the_structures_mesh": -0.13, "parting_Si2–Cl4_Å": 2.07, "bonded": "Cl to 1 Ni (×2)"}, "top": {"eV_against_the_top_on_the_structures_mesh": 0.0, "parting_Si2–Cl4_Å": 2.1, "bonded": "Cl to 1 Ni (×2); Si to 1 Ni"}, "after": {"eV_against_the_top_on_the_structures_mesh": -1.34, "parting_Si2–Cl4_Å": 2.94, "bonded": "Cl to 1 Ni; Si to 2 Ni; Cl to 2 Ni"}}, "at_the_top": {"bonds_to_the_slab_Å": {"Cl1–Ni(l)": [2.29], "Si2–Ni(l)": [2.82], "Cl4–Ni(l)": [2.31]}, "own_bonds_Å": {"Cl1–Si2": 2.1, "Si2–Cl3": 2.07, "Si2–Cl4": 2.1, "Si2–Cl5": 2.04}, "bader_charge_e": -0.12, "bader_charges_e": {"Cl1": -0.68, "Si2": 2.69, "Cl3": -0.71, "Cl4": -0.69, "Cl5": -0.73}, "work_function_eV": {"the_layer_alone": 4.85, "with_it": 4.71}, "wavenumbers_cm-1": "89i 21 27 38 60 90 129 161 173 215 226 339 494 508 567", "structure_Å": "Cl1 0.00 0.00 3.27; Si2 -0.87 -1.90 3.49; Cl3 -1.14 -1.92 5.54; Cl4 -2.86 -2.15 2.87; Cl5 0.42 -3.44 3.14; Ni(l) 0.17 -0.32 1.02; Ni(l) -1.82 -1.84 0.83"}}, "notes": ["SiCl4* is bound differently on the clean face (no bond to the slab), so the two faces' values are of unlike states.", "SiCl4* is taken as it lands from the gas, with no full bond from its Si to the slab. A form with one may be much lower, and may be the one in which it lands on another face.", "In RPBE the reactant lies above the free molecule at this structure, so barriers and rates from that state mean little there."], "run_times": ["a search for a fragment's layers with the learned potential PET-MAD (117 atoms): 2,787 s on 16 vCPUs (AMD EPYC).", "anneals by molecular dynamics, and relaxations with a learned potential, and not DFT (99 atoms): 106 s on one shared H100.", "relaxations with a learned potential, and not DFT (99 atoms): 1 s on one shared H100.", "rev-vdW-DF2 relaxation of a slab in our DFT code, 4 runs (99 atoms): 80 to 168 s each on 16 vCPUs (AMD EPYC).", "rev-vdW-DF2 single point on a slab in our DFT code, with a search for lower electronic states, 4 runs (99 to 104 atoms): 62 to 419 s each on 16 vCPUs (AMD EPYC, Intel Xeon).", "a search for a fragment's poses with the learned potential PET-MAD (104 atoms): 883 s on 16 vCPUs (AMD EPYC).", "a search for a step's saddles with the learned potential PET-MAD (104 atoms): 2,203 s on 16 vCPUs (Intel Xeon).", "rev-vdW-DF2 search for a saddle and its ends in our DFT code, with the learned potential PET-MAD choosing the steps (104 atoms): 2,802 s on 16 vCPUs (Intel Xeon).", "r²SCAN+rVV10 single point on a slab in our DFT code, with a search for lower electronic states, 3 runs (99 to 104 atoms): 191 to 416 s each on 16 vCPUs (AMD EPYC, Intel Xeon).", "optB88-vdW single point on a slab in our DFT code, with a search for lower electronic states, 2 runs (99 to 104 atoms): 49 to 216 s each on 16 vCPUs (AMD EPYC, Intel Xeon).", "RPBE single point on a slab in our DFT code, with a search for lower electronic states, 2 runs (99 to 104 atoms): 40 to 99 s each on 16 vCPUs (AMD EPYC, Intel Xeon).", "r²SCAN+rVV10 single point on a slab in our DFT code, with a search for lower electronic states (104 atoms): 1,055 s on 32 vCPUs (Intel Xeon).", "rev-vdW-DF2 force constants of an adsorbate by finite differences in our DFT code (104 atoms): 1,858 s on 16 vCPUs (Intel Xeon)."]}